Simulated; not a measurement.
{"material": "A free film of monoclinic (P2₁/c) HfO2 with (-111) faces, 5 layers of cations thick, at its crystal's own lattice, with 5 × (H2O taken up) on each face of the cell", "series": ["A free film of monoclinic (P2₁/c) HfO2 with (-111) faces, 5 layers of cations thick, at its crystal's own lattice, with both faces ended alike. What changes is the ending.", "A free film of monoclinic (P2₁/c) HfO2 with (-111) faces, 5 layers of cations thick, at its crystal's own lattice, with n × (H2O taken up) on each face of the cell. What changes is the number n.", "A free film of a compound in the phase monoclinic (P2₁/c) with (-111) faces, 5 layers of cations thick, at its crystal's own lattice, with 5 × (H2O taken up) on each face of the cell. What changes is the compound.", "A free film of HfO2 with faces that come from the fluorite cube's {111}, 5 layers of cations thick, at its crystal's own lattice, with 5 × (H2O taken up) on each face of the cell. What changes is the phase and its face."], "method": "Plane-wave PAW DFT in VASP 6.6.1, with static nuclei and a 600 eV cutoff, on a neutral periodic film of Hf20O50H20 with 14 Å of vacuum and a dipole correction. It was cut from the crystal's r²SCAN+rVV10 structure (indexed on a cell of 5.087, 5.183 and 5.249 Å at 90.0°, 99.3° and 90.0°), with a face of 6.693 × 7.262 Å at 63.7°. Energies are on a 1×2 k-mesh that is shifted off Γ. Levels are on a 2×2 one with Γ, which can miss a band's edge, and so are HSE06's energies, as differences from r²SCAN+rVV10's. One-shot HSE06 is HSE06's energy and levels on r²SCAN+rVV10's orbitals, without self-consistency. There is no vibrational energy, substrate or electrode. The learned potential PET-MAD, with an electrostatic term of ours, relaxed 933 arrangements of a face on 1 cut of the crystal, with the inside held, and then 48 whole films. It also relaxed 14 starts made from the forms that like films take at another thickness or strain, in a smaller cell or in a like compound. With steps from PET-MAD, r²SCAN+rVV10 relaxed 11 structures, and this is the lowest that keeps the phase. The others ended +0.03, +0.06, +0.06, +0.07, +0.08, +0.09, +0.12, +0.13, +0.14 and +0.18 eV from it. No larger cell was searched, and no other phase unless this film or a like one fell into it. Every atom was free, with no symmetry. The other functionals' values are single points on that structure and on its crystal's. By our own marks, a film keeps its phase if at most a twentieth of its middle layers' bonds break, as few are new, and as vectors they lie within 0.42 Å of the crystal's on average. A bond that moves by over 1.2 Å counts as broken.", "known_errors": ["r²SCAN+rVV10's adsorption energies of water, with no vibrations, against 10 heats measured on oxides' powders: 39% off on average (our mark is 25%), and 10 are too large in size; the changes between them are 59% off (mark 50%), and 26 of 33 go the right way. This missed our marks.", "r²SCAN+rVV10's adsorption energies of water and ammonia, with no vibrations, against 6 from thermal desorption off single faces of TiO2 and MgO: 24% off on average (our mark is 25%), and 5 are too large in size; the changes between them are 40% off (mark 50%), and 6 of 6 go the right way. This met our marks.", "r²SCAN+rVV10's surface energies with water, against 7 measured on powders: 62% off on average (our mark is 25%), and 0 are too large in size; the changes between them are 92% off (mark 50%), and 13 of 17 go the right way. This missed our marks.", "The crystals' ionisation energies in HSE06, one-shot or self-consistent, against 9 from photoemission on oxides and GaN: 7% off on average (our mark is 10%), and 3 are too large in size; the changes between them are 71% off (mark 50%), and 24 of 27 go the right way. This missed our marks.", "A search with twice the effort, from another seed, found a lower form, by over 0.02 J/m², in 3 of 34 films with an ending or moved ions that keep their phase. The largest gain was 0.09 J/m², or 8% of their mean surface energy.", "The records give the forms so found, but a film with no such start may have missed as much.", "With hydrogen on the faces, the levels depend on which of several nearly tied arrangements is lowest. In 33 of our first 94 watered films with several forms, those within 0.1 eV of each other differed by over 0.5 eV in the vacuum's step, and by up to 1.9 eV, or 30% of an ionisation energy.", "In PBEsol, Quantum ESPRESSO's energies for each area differ from VASP's by 1.1% on average, in 82 of our bare films.", "On average over the 348 of our bare HfO2 films that had both, one-shot HSE06 differs from self-consistent HSE06 by 0.3% in the energy for each area, +0.05 eV (+0.6%) in the ionisation energy and +0.13 eV (+2.5%) in the gap.", "Another code, our DFT code, with its own PAW files, puts the polar, antipolar and tetragonal crystals' r²SCAN+rVV10 energies over the monoclinic's within 2.1 meV per cation of VASP's, and within 3.5%."], "doubts": ["Some of these results are doubtful; see the notes after them."], "thickness_at_the_crystal's_density_nm": 1.57, "r²SCAN+rVV10_phase": "Of the 50 bonds that its middle has as cut, it has broken 0, and it has made 0 new. As vectors they lie 0.01 Å from the crystal's. The coordination there is 6.8. So it keeps its phase.", "energies": {"about": "The film's energy over that of its crystal and the gases, for the area of its two faces, so it's their mean. The cell takes up 10 H2O, as free molecules at 0 K.", "surface_energy_J_per_m2": {"r²SCAN+rVV10": -0.708, "r²SCAN": -0.688, "PBEsol": -0.826, "LDA": -1.299, "one-shot HSE06": -0.504}, "the_compound's_usual_phase": "monoclinic (P2₁/c)", "the_film's_energy_over_that_phase's_crystal_and_the_gases_meV_per_cation": {"r²SCAN+rVV10": -192.5, "r²SCAN": -187.2, "PBEsol": -224.4, "LDA": -353.1, "one-shot HSE06": -137.1}, "coverage": "11.48 × (H2O taken up) per nm²", "energy_of_the_change_from_the_bare_film_eV": {"for": "each (H2O taken up)", "r²SCAN+rVV10": -1.203, "r²SCAN": -1.061, "PBEsol": -1.09, "LDA": -1.466, "one-shot HSE06": -0.889, "methods_agree_on_the_sign": "yes"}}, "r²SCAN+rVV10_stress": {"about": "The film's stress beyond its crystal's, as the mean of its two faces. It's positive where a face would shrink, and x is along the cell's first axis.", "surface_stress_N_per_m": {"xx": 0.91, "yy": 1.56, "xy": -0.27}}, "levels_eV": {"the_top's_vacuum_over_the_bottom's": {"r²SCAN+rVV10": 0.0, "r²SCAN": 0.0, "PBEsol": 0.0, "LDA": 0.0}, "about_the_edges": "Against the vacuum beside each face. The film's own edges are its last filled and first empty levels, wherever in the film they lie. The crystal's edges are those of the bulk, placed by the mean potential at the middle layers' cations, so they leave out surface states and confinement.", "the_film's_own_edges": {"r²SCAN+rVV10": {"top": {"ionisation_energy": 6.58, "electron_affinity": 1.92}, "bottom": {"ionisation_energy": 6.58, "electron_affinity": 1.92}, "gap": 4.66}, "one-shot HSE06": {"top": {"ionisation_energy": 7.32, "electron_affinity": 1.46}, "bottom": {"ionisation_energy": 7.32, "electron_affinity": 1.46}, "gap": 5.86}}, "the_crystal's_edges": {"r²SCAN+rVV10": {"top": {"ionisation_energy": 6.55, "electron_affinity": 1.99}, "bottom": {"ionisation_energy": 6.55, "electron_affinity": 1.99}, "gap": 4.56}, "one-shot HSE06": {"top": {"ionisation_energy": 7.28, "electron_affinity": 1.53}, "bottom": {"ionisation_energy": 7.28, "electron_affinity": 1.53}, "gap": 5.75}}, "change_in_the_crystal's_ionisation_energy_from_the_bare_film_as_the_faces'_mean": {"r²SCAN+rVV10": -0.73, "one-shot HSE06": -0.74, "methods_agree_on_the_sign": "yes"}}, "r²SCAN+rVV10_structure": {"about": "Coordinations are Hoppe's effective ones, with their weighted bond lengths. An anion's charge is Bader's, with its hydrogens'. A face's anions are those down to 1.2 Å under its outer layer of cations.", "space_group_within_0.05_A": "P-1", "its_cut_leaves_two_like_faces": true, "the_crystal": {"coordination": 6.8, "bond_A": 2.125, "bader_charge_e": 2.65, "anions": ["4 O on 3 cations at 2.08 Å, -1.30 e", "4 O on 4 cations at 2.19 Å, -1.35 e"]}, "layers_of_cations_from_the_top": {"coordination": [6.7, 6.8, 6.8, 6.8, 6.7], "bond_A": [2.134, 2.125, 2.125, 2.125, 2.134], "bader_charge_e": [2.66, 2.65, 2.66, 2.65, 2.66]}, "spacings_between_them_A": [3.131, 3.139, 3.139, 3.131], "their_changes_from_the_crystal's_percent": [-0.1, 0.1, 0.1, -0.1], "each_face's_anions_and_any_foreign_ones_inside": {"top": ["4 O on 3 cations at 2.12 Å, -1.32 e", "2 O on 4 cations at 2.18 Å, -1.35 e", "1 OH on 1 cation at 2.12 Å, -0.69 e", "1 OH on 2 cations at 2.16 Å, -0.69 e", "2 OH2 on 0 cations, -0.00 e", "2 OH2 on 1 cation at 2.32 Å, +0.01 e"], "bottom": ["4 O on 3 cations at 2.12 Å, -1.32 e", "2 O on 4 cations at 2.18 Å, -1.35 e", "1 OH on 1 cation at 2.13 Å, -0.69 e", "1 OH on 2 cations at 2.16 Å, -0.69 e", "2 OH2 on 0 cations, -0.00 e", "2 OH2 on 1 cation at 2.32 Å, +0.01 e"]}, "cell_A": [[6.693, 0.0, 0.0], [3.221, 6.509, 0.0], [0.0, 0.0, 34.0]], "fractional_positions": {"H": "0.7788 0.4354 0.7939; 0.0552 0.5386 0.7855; 0.5615 0.2502 0.7757; 0.3347 0.2425 0.7741; 0.5533 0.5736 0.7725; 0.4726 0.8828 0.7564; 0.0645 0.3845 0.7545; 0.2001 0.7781 0.7518; 0.9388 0.8968 0.7491; 0.7697 0.2994 0.7437; 0.9576 0.5786 0.2562; 0.7887 0.9811 0.2508; 0.5274 0.0997 0.2482; 0.6627 0.4935 0.2455; 0.2550 0.9949 0.2435; 0.1740 0.3041 0.2275; 0.3925 0.6354 0.2259; 0.1657 0.6278 0.2242; 0.6720 0.3393 0.2145; 0.9484 0.4423 0.2061", "O": "0.6334 0.4429 0.7871; 0.0573 0.4041 0.7836; 0.4864 0.1758 0.7628; 0.0592 0.7578 0.7509; 0.4251 0.7897 0.7438; 0.8114 0.1987 0.7225; 0.1498 0.3449 0.7081; 0.7098 0.8723 0.6997; 0.3989 0.5160 0.6936; 0.1239 0.8902 0.6775; 0.7998 0.5327 0.6649; 0.3578 0.0657 0.6584; 0.7109 0.1921 0.6488; 0.0993 0.5896 0.6289; 0.4579 0.7118 0.6178; 0.0154 0.2365 0.6109; 0.6982 0.8843 0.5987; 0.4199 0.2596 0.5854; 0.1032 0.9061 0.5732; 0.6617 0.4317 0.5668; 0.0184 0.5564 0.5559; 0.4053 0.9534 0.5363; 0.7604 0.0795 0.5255; 0.3195 0.6045 0.5191; 0.0023 0.2518 0.5069; 0.7250 0.6264 0.4930; 0.4077 0.2736 0.4808; 0.9668 0.7986 0.4744; 0.3218 0.9247 0.4637; 0.7088 0.3216 0.4441; 0.0655 0.4463 0.4331; 0.6239 0.9719 0.4267; 0.3073 0.6184 0.4145; 0.0289 0.9937 0.4012; 0.7119 0.6415 0.3890; 0.2692 0.1662 0.3821; 0.6278 0.2886 0.3711; 0.0164 0.6857 0.3512; 0.3695 0.8122 0.3415; 0.9275 0.3453 0.3350; 0.6035 0.9878 0.3225; 0.3285 0.3620 0.3063; 0.0176 0.0057 0.3002; 0.5776 0.5331 0.2918; 0.9158 0.6794 0.2774; 0.3025 0.0880 0.2561; 0.6682 0.1200 0.2490; 0.2408 0.7022 0.2372; 0.6699 0.4738 0.2164; 0.0938 0.4349 0.2130", "Hf": "0.5128 0.2010 0.6954; 0.0368 0.6532 0.6869; 0.4806 0.7539 0.6822; 0.0035 0.2012 0.6731; 0.8172 0.5730 0.6024; 0.3439 0.0190 0.5946; 0.7739 0.1240 0.5901; 0.3008 0.5714 0.5821; 0.1215 0.9401 0.5102; 0.6473 0.3874 0.5025; 0.0800 0.4907 0.4974; 0.6057 0.9381 0.4897; 0.4265 0.3066 0.4178; 0.9533 0.7540 0.4098; 0.3832 0.8590 0.4054; 0.9100 0.3050 0.3976; 0.7238 0.6768 0.3269; 0.2468 0.1240 0.3178; 0.6905 0.2248 0.3130; 0.2145 0.6770 0.3045"}}, "notes_on_the_results": {"doubts": ["Some of its molecules are on no cation, and can turn at little cost, so its levels and the vacuum's step are those of just one of many nearly tied arrangements."]}, "run_times": ["a crystal's r²SCAN+rVV10 relaxation in VASP, with steps from PET-MAD (12 atoms): 473 s on 16 vCPUs (AMD EPYC).", "a search of the faces with the learned potential PET-MAD, 5 runs (60 to 90 atoms): 224 to 751 s each on 16 vCPUs (AMD EPYC, Intel Xeon).", "a film's r²SCAN+rVV10 relaxation in VASP, with steps from PET-MAD, 2 runs (60 to 90 atoms): 847 to 1,236 s each on 16 vCPUs (AMD EPYC, Intel Xeon).", "a film's r²SCAN+rVV10 relaxation in VASP, with steps from PET-MAD, 10 runs (90 atoms): 486 to 2,072 s each on 32 vCPUs (AMD EPYC, Intel Xeon).", "relaxations with the learned potential PET-MAD, 4 runs (60 to 90 atoms): 51 to 87 s each on 8 vCPUs (AMD EPYC, Intel Xeon).", "a film's single points in VASP, in r²SCAN+rVV10, r²SCAN, PBEsol and the LDA, with Bader's charges by critic2, 2 runs (60 to 90 atoms): 738 to 1,327 s each on 16 vCPUs (AMD EPYC).", "a film's one-shot HSE06 single point in VASP, after one in r²SCAN+rVV10 (90 atoms): 1,336 s on 32 vCPUs (AMD EPYC).", "a crystal's single points in VASP, in r²SCAN+rVV10, r²SCAN, PBEsol and the LDA, with Bader's charges by critic2 (12 atoms): 213 s on 8 vCPUs (AMD EPYC).", "a crystal's one-shot HSE06 single point in VASP, after one in r²SCAN+rVV10, 2 runs (12 atoms): 135 to 283 s each on 8 vCPUs (AMD EPYC).", "a crystal's single points in VASP, in r²SCAN+rVV10, r²SCAN, PBEsol and the LDA, with Bader's charges by critic2 (12 atoms): 176 s on 16 vCPUs (AMD EPYC).", "a film's one-shot HSE06 single point in VASP, after one in r²SCAN+rVV10 (60 atoms): 966 s on 16 vCPUs (AMD EPYC).", "a molecule's r²SCAN+rVV10 relaxation in VASP, and its single points in the other functionals (3 atoms): 457 s on 16 vCPUs (AMD EPYC)."]}